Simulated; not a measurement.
{"formula": "VPt3", "space_group": "I4/mmm", "property": "Bader charges", "method": {"name": "r²SCAN, with Bader's analysis of the density", "program": "our DFT code", "known_error": "In our tests on over 100 crystals, our DFT code's and VASP's mean charges of an element differed by 0.01 e in the median, and by about 0.3 e at most, in perchlorates, where our DFT code's match a calculation with all the electrons."}, "notes": ["A Bader charge is not an oxidation state: in a salt it's usually smaller, and in an alloy it also counts how the atoms share the space.", "Our own script averages the atoms' charges, and gives any maximum of the density on a bond between two like atoms of a non-metal or metalloid to those atoms.", "Electrons between the atoms, as in an electride, count as an atom's unless the density has a maximum there.", "The values leave out spin–orbit coupling.", "The remaining notes are on the crystal's structure and ground state.", "r²SCAN can give a metal moments that are too large, or that the real one lacks, and can choose the wrong order."], "structure": {"cell": {"a": 3.861, "c": 7.904}, "sites": [["V", "2a", 0, 0, 0], ["Pt", "2b", 0, 0, 0.5], ["Pt", "4d", 0, 0.5, 0.25]], "relaxed_in": "r²SCAN", "starting_structure": "a measured one from the Crystallography Open Database"}, "values": {"mean_charges_e": {"V": 1.42, "Pt": -0.47}, "mean_basin_volumes_Å3": {"V": 9.1, "Pt": 16.6}}, "ground_state": {"method": "r²SCAN", "program": "our DFT code", "energy_above_hull_meV_per_atom": 0, "magnetic_order": "antiferromagnetic"}, "run_times": {"this_property": ["Our DFT code, r²SCAN single point with Bader charges (8 atoms, 1,728 k-points, spin-polarised): 43 s on 16 vCPUs (Intel Xeon)."]}}